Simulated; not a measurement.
{"formula": "Fe2WSi", "space_group": "P4/mmm", "property": "magnetic ground state among collinear orders", "method": {"name": "r²SCAN", "program": "dft", "known_error": "On metals of V to Ni other than oxides and halides in our tests, it told rightly whether a magnet has a net moment or is an antiferromagnet in 82 of 96, made strong magnets' net moments 14% too large on average, and gave moments to 13 of 22 that have no magnetic order. Its competing phases and elements may have used any of our builds. Put on one zero, their energies agreed within 0.13 meV per atom in nine of ten, but about one magnetic run in fifty ended in another state."}, "notes": ["The moments are spins alone, and a site's is that within a sphere whose radius is about 0.4 of its atom's shortest bond.", "The values with spin–orbit coupling rest on a further run, with no atom moved and the spins started along c. All the others leave it out.", "r²SCAN puts the magnetic metals Cr, Fe and Co too low in energy beside many of their compounds, so one that has been made can seem unstable, most of all where that element is among its competing phases.", "Plain r²SCAN's moments in the antiferromagnetic metals that we tested were about right where the measured ones are large, but 1 to 2 μB too high where those are about 2 μB or less. Plain r²SCAN also gives moments, small or large, to many metals that have no magnetic order."], "caution": "Some of these results are doubtful; see the notes after them.", "structure": {"cell": {"a": 2.904, "c": 5.847}, "sites": [["Fe", "2g", 0, 0, 0.2719], ["W", "1c", 0.5, 0.5, 0], ["Si", "1d", 0.5, 0.5, 0.5]], "relaxed_in": "r²SCAN", "starting_structure": "a calculated one from the Alexandria database"}, "values": {"magnetic_order": "antiferromagnetic", "kind_of_order_is_decided_in_this_method": true, "net_moment_μB_per_formula_unit": 0.0, "site_moments_μB": {"Fe": [2.07, -2.07]}, "with_spin_orbit": {"sizes_of_spin_moments_μB": {"Fe": 2.06}}, "without_it_on_the_same_k_points": {"sizes_of_spin_moments_μB": {"Fe": 2.07}}, "list_of_orders": [{"order": "the ground state's order (spins opposed in none of the Fe–Fe pairs at 2.67 Å, all at 2.90 Å and all at 3.18 Å)", "energy_meV_per_magnetic_atom": -224}, {"order": "spins opposed in none of the Fe–Fe pairs at 2.67 Å, all at 2.90 Å and none at 3.18 Å", "energy_meV_per_magnetic_atom": -192}, {"order": "spins opposed in all of the Fe–Fe pairs at 2.67 Å, all at 2.90 Å and none at 3.18 Å (1.6 μB on Fe)", "energy_meV_per_magnetic_atom": -94}, {"order": "spins opposed in all of the Fe–Fe pairs at 2.67 Å, none at 2.90 Å and none at 3.18 Å (1.5 μB on Fe)", "energy_meV_per_magnetic_atom": -36}, {"order": "parallel spins (1.2 μB on Fe)", "energy_meV_per_magnetic_atom": 0}]}, "ground_state": {"method": "r²SCAN", "program": "dft", "energy_above_hull_meV_per_atom": 163}, "notes_on_the_results": {"notes": ["By their coarse meshes of k-points, the list's energies can be several meV off.", "Spins are parallel out to 2.67 Å, and opposed in all of the Fe–Fe pairs at 2.90 Å and in all at 3.18 Å.", "This is the lowest state found from 28 collinear starts. The list's distances and energies, per Fe, are from rougher runs with fewer k-points, on one structure close to the final one. With the two compared states relaxed and with the full k-points, this state lies 108 meV per Fe below the state without moments. The list leaves out further states, from +14.8 up."]}}